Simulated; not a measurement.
{"formula": "Au4Zn3Al", "space_group": "I4/mmm", "property": "optical response and colour of a metal", "method": {"name": "r²SCAN", "program": "dft", "known_error": "In our tests on 21 metals, its reflectance near 633 nm missed the measured one by 4 percentage points in the median, but by 19 to 28 in copper, TiN and AuAl₂, and in an earlier test by 38 in VN."}, "notes": ["The spectrum is that of independent particles, without local fields or spin–orbit coupling. The free electrons' damping isn't calculated, but taken as 0.1 eV. The transitions between bands are smeared by 0.1 eV, and their lifetimes, which would smooth peaks and dips, are left out.", "A reflectance is a flat surface's at normal incidence, and the colour is that of its mirror reflection in daylight. They and ε are means over polarisations. The film is free-standing and has that mean ε, and the sunlight is AM1.5G. The sphere is far smaller than the wavelength, and a value for a range is a mean over photon energy. The dip is the lowest clear local minimum from 390 to 750 nm, and its place is only rough.", "r²SCAN puts the filled d bands of Au too high, so any transitions from them begin too low, in a true metal by some tenths of an eV.", "The lowest plasmon is taken as the first energy at which ε₁ rises through zero with an ε₂ under 2, or under 5 if that zero is sharp."], "structure": {"cell": {"a": 4.493, "c": 12.437}, "sites": [["Au", "8g", 0, 0.5, 0.1238], ["Zn", "2a", 0, 0, 0], ["Zn", "4e", 0, 0, 0.2496], ["Al", "2b", 0, 0, 0.5]], "relaxed_in": "r²SCAN", "starting_structure": "a calculated one from the Alexandria database"}, "values": {"unscreened_plasma_energy_of_free_electrons_eV": 8.76, "least_unscreened_plasma_energy_over_polarisations_eV": 8.55, "polarisation_of_plasmon_and_onset": "none, as they are those of the mean ε", "lowest_plasmon_eV": null, "interband_onset_eV": null, "reflectance_percent": {"450 nm": 72, "550 nm": 70, "633 nm": 70, "650 nm": 70}, "permittivity_at_633_nm": {"ε1": -15, "ε2": 21}, "dip_in_reflectance": {"wavelength_nm": 500, "reflectance_percent": 70}, "interband_ε2": {"0.5 eV": 34, "0.75 eV": 24, "1 eV": 17, "1.25 eV": 11, "1.5 eV": 15, "2 eV": 20, "3 eV": 9.0, "5 eV": 3.2}, "plasmonic_quality_−ε1/ε2_at_633_nm": 0.71, "colour_CIELAB": {"L*": 87, "a*": 1, "b*": -2, "C*": 2}, "sunlight_absorbed_by_an_opaque_piece_percent": 21, "daylight_through_a_10_nm_film_percent": 19, "width_of_hyperbolic_range_eV": 0.0, "absorption_of_a_small_sphere_in_water_um2_per_um3": {"400 to 700 nm": 11, "700 to 1350 nm": 3.0}, "mean_interband_ε2_from_800_to_2500_nm": 18}, "ground_state": {"method": "r²SCAN", "program": "dft", "energy_above_hull_meV_per_atom": 30, "magnetic_order": "none"}, "notes_on_the_results": {"notes": ["The free electrons' plasma energy is 8.76 eV (8.9 across c and 8.5 along c). The mean ε₁ first rises through zero at 5.85 eV, but with an ε₂ of 3.2 that is too damped to count as a plasmon. With such a loss a zero counts only if its width is under a fifth of its energy, and this one's width is 4.34 eV. The mean ε has no plasmon up to 21 eV.", "Up to 8 eV, the mean ε₂ of the transitions between bands has a local peak of 21 at 1.9 eV. It is already over 1 at 0.3 eV, the lowest energy that is looked at, so no onset is given.", "At 633 nm, depending on the polarisation, it reflects 71% across c and 68% along c, a contrast of 3 points.", "Between 0.5 and 5 eV, a small sphere of it in water absorbs with its most prominent peak at 4.40 eV, where its cross-section for each volume is 158 μm² per μm³ and ε is −3.3 + 2.9i. The sphere's plasmon needs ε₁ near −3.5 and a small ε₂."]}, "run_times": {"this_property": ["r²SCAN single point with independent-particle optics (8 atoms, 512 k-points, 98 bands, k·p interpolation between the k-points): 85 s on 4 vCPUs (AMD EPYC)."]}}